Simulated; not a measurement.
{"formula": "MgV4O10", "space_group": "Amm2", "property": "lattice thermal conductivity", "of": {"temperature_K": 300}, "method": {"name": "the phonons' Boltzmann equation with three-phonon, four-phonon and isotope scattering but none by spins, and wave-like tunnelling between branches, on forces from r²SCAN+U", "program": "The DFT code, phono3py 4.13 and FourPhonon 1.3, with our own scripts for the force constants", "known_error": "In our test of r²SCAN near 300 K on 7 crystals with such strongly damped phonons, it was typically a factor of 1.4 from the measured value, and mostly too low. None of those was a metal or a magnet, or held hydrogen."}, "notes": ["The crystal is taken as perfectly ordered, and any mixing of its elements on one kind of site, as in a solid solution, would usually lower the conductivity, and greatly if their masses differ widely.", "The conductivity is a mean over directions, for the perfect lattice as it is at 0 K, whether or not that survives to this temperature.", "The force constants were fitted to the forces in 48 randomly displaced supercells, with Born charges found by perturbation theory with PBEsol+U, on the crystal as relaxed in that, with a U of 2.4 eV on V.", "The strongest bonds set the cubic forces' share, which says little of a loosely held atom.", "The carriers' medians are weighted by the heat that each mode carries, and that of the free path needn't be the product of the other two. These medians follow whichever modes still carry the heat, so more scattering can raise them.", "The carriers' speed along a direction is only its part that way, and the figures that name no direction are of the mean.", "Branches are counted from the lowest at each wavevector.", "The phonons' mesh has 650 wavevectors, and a listed mode's share of the heat is that of all its equivalent wavevectors together. The modes nearest Γ also stand for the longer waves that the mesh misses, so their shares, and those of the lowest frequencies, depend on the mesh. The four-phonon rates are sampled at random, so the lifetime and share of a mode that is scattered mostly that way can be far off.", "Tunnelling between branches is in the conductivity, and is left out of the shares of the heat and of the medians.", "An element's sites are numbered in the order in which the structure lists them.", "The heat capacity and the diffusivity too are the vibrations' alone.", "Wavevectors q are in the reciprocal axes of the conventional cell.", "The remaining notes are on the crystal's structure and ground state.", "r²SCAN+U can choose the wrong magnetic order, or give one to a crystal that really has none.", "A U can give moments to a compound with one d electron that really has none, as it does the metal SrVO₃, and VO₂, whose ions really pair."], "caution": "Some of these results are doubtful; see the notes after them.", "structure": {"cell": {"a": 11.167, "b": 3.605, "c": 10.057}, "sites": [["Mg", "2a", 0, 0, 0], ["V", "4c", 0.1509, 0, 0.3076], ["V", "4c", 0.3514, 0, 0.9044], ["O", "2a", 0, 0, 0.4083], ["O", "2b", 0.5, 0, 0.8393], ["O", "4c", 0.1218, 0, 0.1491], ["O", "4c", 0.1735, 0, 0.8719], ["O", "4c", 0.3201, 0, 0.3559], ["O", "4c", 0.3669, 0, 0.0589]], "relaxed_in": "r²SCAN+U (U = 1 eV on V)", "starting_structure": "a calculated one from the Alexandria database"}, "values": {"conductivity_W_per_m_K": 2.9, "conductivity_by_axis_W_per_m_K": {"a": 2.9, "b": 4.0, "c": 1.9}, "isotopically_pure_conductivity_W_per_m_K": 2.9, "conductivity_in_100_nm_grains_W_per_m_K": 2.4, "conductivity_by_axis_within_one_100_nm_grain_W_per_m_K": {"a": 2.2, "b": 3.6, "c": 1.5}, "frequency_below_which_heat_is_carried_in_100_nm_grains_cm-1": {"50%": 93, "90%": 480}, "percent_of_heat_by_the_lowest_three_branches_in_100_nm_grains": 44, "lattice_thermal_diffusivity_mm2_per_s": 1.3, "isochoric_heat_capacity_MJ_per_m3_K": 2.21, "heat_carriers": {"median_free_path_nm": 7.7, "median_speed_km_per_s": 3.1, "median_lifetime_ps": 3.0, "percent_of_heat_capacity_that_carries_half_the_heat": 1.5}, "heat_carriers_along_the_best_direction": {"median_speed_km_per_s": 2.5, "median_lifetime_ps": 1.4, "percent_of_heat_capacity_that_carries_half_the_heat": 2.9}, "heat_carriers_along_the_worst_direction": {"median_speed_km_per_s": 2.8, "median_lifetime_ps": 5.8, "percent_of_heat_capacity_that_carries_half_the_heat": 0.26}, "frequency_below_which_heat_is_carried_cm-1": {"50%": 65, "90%": 434}, "percent_of_heat_by_frequency_cm-1": {"0 to 100": 61, "100 to 200": 14, "200 to 300": 7, "300 to 400": 7, "400 to 500": 4, "500 to 600": 3, "over 600": 5}, "percent_of_heat_by_branch": {"1": 21, "2": 19, "3": 15, "4": 6, "5": 6, "6": 2, "7 to 45": 32}, "modes_that_carry_the_most_heat": [{"branch": 1, "at": "q = (1/5, 0, 1/5)", "equivalent_wavevectors": 4, "frequency_cm-1": 25, "speed_km_per_s": 3.9, "lifetime_ps": 38, "percent_of_heat": 4.5}, {"branch": 2, "at": "q = (1/5, 0, 0)", "equivalent_wavevectors": 2, "frequency_cm-1": 25, "speed_km_per_s": 3.9, "lifetime_ps": 46, "percent_of_heat": 2.9}, {"branch": 3, "at": "q = (0, 1/13, 1/5)", "equivalent_wavevectors": 4, "frequency_cm-1": 56, "speed_km_per_s": 6.6, "lifetime_ps": 7.4, "percent_of_heat": 2.7}, {"branch": 2, "at": "q = (1/5, 0, 1/5)", "equivalent_wavevectors": 4, "frequency_cm-1": 31, "speed_km_per_s": 3.6, "lifetime_ps": 25, "percent_of_heat": 2.5}, {"branch": 3, "at": "q = (1/5, 0, 1/5)", "equivalent_wavevectors": 4, "frequency_cm-1": 47, "speed_km_per_s": 5.9, "lifetime_ps": 8.2, "percent_of_heat": 2.2}, {"branch": 3, "at": "q = (0, 0, 1/5)", "equivalent_wavevectors": 2, "frequency_cm-1": 32, "speed_km_per_s": 4.5, "lifetime_ps": 20, "percent_of_heat": 1.9}, {"branch": 2, "at": "q = (0, 1/13, 0)", "equivalent_wavevectors": 2, "frequency_cm-1": 28, "speed_km_per_s": 3.9, "lifetime_ps": 24, "percent_of_heat": 1.9}, {"branch": 3, "at": "q = (1/5, 0, 0)", "equivalent_wavevectors": 2, "frequency_cm-1": 43, "speed_km_per_s": 6.7, "lifetime_ps": 10, "percent_of_heat": 1.9}], "heat_capacity_weighted_anharmonic_linewidth_percent_of_frequency": 4.0, "cubic_forces_at_classical_thermal_displacements_percent_of_harmonic": 16, "four_phonon_percent_of_heat_carrying_phonons_scattering": 27, "tunnelling_percent_of_conductivity": 16}, "ground_state": {"method": "r²SCAN+U", "program": "dft", "energy_above_hull_meV_per_atom": 67, "magnetic_order": "antiferromagnetic"}, "notes_on_the_results": {"notes": ["Those differ slightly, which adds to the error of any difference between the runs, and can by itself fail a check.", "The forces are those of the antiferromagnetic state that was calculated, at 0 K. Its spins or orbitals then have less symmetry than the crystal, so the fit averages the force constants over their domains, and misses the harmonic forces by 0.7%. Heat that the spins carry is left out, and so is their scattering of phonons. That scattering would lower the lattice's part, above all where the spins are disordered. In our test at 300 K, MnF₂, MnO and MnTe, and NiO and Fe₂O₃ with a U, came out at 0.7 to 1.4 times their measured conductivities, but Cr₂O₃ at 3.4 times.", "The conductivity would be 42% higher without four-phonon scattering, and unchanged in the relaxation-time approximation.", "Our own correction for the longest sound waves, which phono3py's mesh samples poorly, gives 10% of the conductivity.", "The grains' walls are taken to scatter every phonon. The conductivity in grains includes 0.46 W/(m K) of tunnelling, which was calculated again with the walls' scattering added to the modes' widths. The values by axis within one grain include tunnelling.", "Tunnelling isn't calculated again for the mean values without four-phonon scattering and with one isotope of each element, but is held at 0.46 W/(m K).", "By the fitted force constants, the lowest optical mode at Γ is 75 cm⁻¹, moving the atoms mostly along c, with 50% of its kinetic energy on V (38% on V2 and 11% on V1) and 48% on O (20% on O5 and 14% on O6); and the lowest mode of the waves that double the cell, at q = (1/2, 0, 0), is 25 cm⁻¹, moving the atoms mostly along c, with 50% of its kinetic energy on V (35% on V1 and 15% on V2) and 41% on O (11% on O4 and 11% on O3). Under 40 cm⁻¹ the fit can be off by tens of cm⁻¹, and can hide a weak instability. A mode can be low because its atoms are heavy, so these shares needn't show which atom is held most loosely.", "At 300 K its phonons are strongly damped. Heat then also shifts their frequencies, which is left out, and can change the value by a third or more.", "A separate calculation of its harmonic spectrum, by frozen waves, found no imaginary mode at its own wavevectors.", "The remaining notes are on the crystal's structure and ground state.", "Another structure of this formula, one from the Materials Project in space group P-1, lies 47 meV per atom below the crystal."]}, "run_times": {"this_property": ["Drawing of randomly displaced supercells: 3 s on 4 vCPUs (AMD EPYC).", "r²SCAN+U single point, 44 runs (spin-polarised): from 54 s (90 atoms, 2×2×2 k-mesh) to 6.8 min (150 atoms, 8 k-points) on 16 vCPUs (AMD EPYC), summing to 2.2 h.", "r²SCAN+U single point, 7 runs (spin-polarised): from 2.3 min (90 atoms, 6 k-points) to 24 min (150 atoms, 6 k-points) on 16 vCPUs (AMD EPYC), summing to 91 min.", "r²SCAN+U single point (150 atoms, 2×2×2 k-mesh, spin-polarised): 7.2 min on 32 vCPUs (AMD EPYC).", "PBEsol+U single point, 2 runs (30 atoms, 24 k-points, spin-polarised): 30 to 41 s each on 4 vCPUs (AMD EPYC).", "PBEsol+U single point (30 atoms, 96 k-points, spin-polarised): 41 s on 16 vCPUs (AMD EPYC).", "PBEsol+U search for the lowest filling of the orbitals (30 atoms, 8 k-points, spin-polarised, light settings): 17 s on 4 vCPUs (AMD EPYC).", "PBEsol+U relaxation (30 atoms, 48 k-points, spin-polarised, 6 steps): 49 s on 16 vCPUs (AMD EPYC).", "PBEsol+U single point with band energies, 2 runs (30 atoms, 96 k-points, spin-polarised): 44 s (bands at 20 k-points) and 98 s (bands at 124 k-points) on 16 vCPUs (AMD EPYC).", "PBEsol+U DFPT permittivity and Born charges with their ground state (30 atoms, 96 k-points, further k-points of its own for the field's response, spin-polarised): 4.6 min on 16 vCPUs (AMD EPYC).", "phono3py and FourPhonon, phonon Boltzmann transport with three-phonon scattering and randomly sampled four-phonon processes, after a fit of force constants to given forces (15 atoms, 650 three-phonon q-points): 7.0 min on 16 vCPUs (AMD EPYC).", "Together these used 68 vCPU-hours."]}}